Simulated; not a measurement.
{"what": "The passage of one Pt atom through monolayer 1T-HfSe₂ with one Se vacancy in the upper face.", "series": ["Metals through monolayer 1T-HfSe₂ with one Se vacancy in the upper face (the metal changes)", "Pt through openings in monolayer 1T-HfSe₂ (the opening changes)", "Pt through sheets with one chalcogen vacancy in the upper face (the sheet changes)"], "method": "Plane-wave PAW DFT in our DFT code, with a smooth cutoff about 570 eV, Gaussian smearing of 0.01 eV, a dipole correction and a search for lower electronic states at each minimum and top. Structures, and every value that names no other method, are from r²SCAN+rVV10 on Γ alone, at its own lattice constant. The values of HSE06+rVV10, rev-vdW-DF2, RPBE are single points at those structures, and not their own minima or saddles. HSE06's rVV10 has our DFT code's own fitted damping. RPBE has no dispersion. Each value under energies includes the change that r²SCAN+rVV10 gave on a Γ-centred 3×3 k-mesh. The periodic cell is neutral, with one guest, and the sheet free-standing, with no substrate, metal film or field. Energies are static, with no zero-point or thermal terms, and with collinear spin and no spin–orbit coupling.", "search": "The learned potential PET-MAD-S 1.6 proposed the structures: it dropped the atom on up to ten spots of each face (or of one, where they're alike) and put it at 16 random places in the sheet, all within 2.8 Å of the defect's middle, and relaxed 13 ways through, of which 1 had its minima relaxed in DFT. The minima and tops given here were then relaxed in r²SCAN+rVV10, with every atom free and the cell fixed, the tops by a climbing elastic band. The atom was also dropped into the widest channel in r²SCAN+rVV10 itself. The path is the lowest over all those hops, which may be joined through copies by symmetry. Hops that looked far lower than the highest weren't climbed. No path was tried on which the atom stays behind in place of one of the sheet's, so a lower route may exist.", "lab_check": "The barriers are unchecked, as we found no measured one for a metal's passage through a known opening. Against related measurements, mostly on supported sheets or bulk crystals, r²SCAN+rVV10 missed two of our marks. Taking a top under the free atom's energy plus 0.3 eV as passable, it gave 4 of 5 reported outcomes (3 of them inferred with DFT's help), but not the only one that was blocked, Au at bilayer silica. For K on graphene it gave a binding 46% (0.46 eV) stronger, and a height just over 7% lower, than those on graphite, against marks of 25% and 7%. It met our marks on 6 bond lengths in graphene's holes (1.2% off on average; 4 are EXAFS fits of N-doped carbon powders) and on adatoms' sites and magnetism (5 of 6 right, but not Co's site).", "known_errors": "The search can miss a lower path or minimum. A second one, with other random starts and twice the effort, moved 5 of 58 random cases' barriers by over 0.1 eV: one down by 0.4 eV (53%), and four up by 8 to 14%. Another learned potential led DFT to a barrier over 0.1 eV lower in 2 of 27 (by 4 to 5%), and to such a deeper minimum in 1 of 28 (by 7% of its binding). Cells about twice as large moved 10 barriers by 0.05 eV on average (1.5% of their mean, but 45% of the smallest), and their binding energies by up to 7%, though the cases that depend most on the k-mesh weren't among them. In 4 cases VASP, on the same structures, differed by up to 0.02 eV in the barrier (at most 8%) and up to 0.13 eV in the binding energy (29% of that one).", "definitions": "A minimum counts if the guest has pulled none of the sheet's atoms from its place and lies within 3.6 Å of the defect's axis, or else only where no other was found. A landing is the lowest such one that an atom dropped from that side relaxed into, which can lie within the sheet, or at which the proposed paths stopped at over 2.1 Å from the middle on that side, if the way from there has the same top. A barrier is the path's top over that landing, so it leaves out the energy to get away again afterwards. The binding energy is the free atom's and the empty sheet's, less that of the deepest minimum that counts, which needn't lie on the path. A height is over the sheet's middle plane, as that lies about the atom. The solid metal is fcc Pt.", "empty_sheet": {"cell": "Hf16Se31", "unstrained_lattice_constant_A": 3.755, "faces_are_alike": false, "widest_straight_channel_radius_to_the_nuclei_A": 2.09, "cell_moment_muB": {"r²SCAN+rVV10": 0.0, "HSE06+rVV10": 0.0, "rev-vdW-DF2": 0.0, "RPBE": 0.0}, "highest_filled_and_lowest_empty_level_from_the_upper_vacuum_eV": {"r²SCAN+rVV10": [-4.99, -4.84], "HSE06+rVV10": [-5.04, -4.71]}, "about": "This is the lowest form that was found from starts near the plain cut. One whose atoms have hopped to other sites could be lower.", "largest_move_as_the_opening_relaxed_A": 0.43}, "free_atom_moment_muB": {"r²SCAN+rVV10": 2.0, "HSE06+rVV10": 2.0, "rev-vdW-DF2": 2.0, "RPBE": 2.0}, "outcome": "In r²SCAN+rVV10 the opening holds the atom 3.0 eV more tightly than the perfect sheet does, so getting away costs more than passing.", "energies": {"barrier_from_above_eV": {"r²SCAN+rVV10": 2.11, "HSE06+rVV10": 2.08, "rev-vdW-DF2": 2.04, "RPBE": 2.24}, "barrier_from_below_eV": {"r²SCAN+rVV10": 0.44, "HSE06+rVV10": 0.5, "rev-vdW-DF2": 0.48, "RPBE": 0.67}, "binding_energy_eV": {"r²SCAN+rVV10": 7.69, "HSE06+rVV10": 7.32, "rev-vdW-DF2": 7.23, "RPBE": 6.19}, "top_over_the_free_atom_eV": {"r²SCAN+rVV10": -5.57, "HSE06+rVV10": -5.24, "rev-vdW-DF2": -5.19, "RPBE": -3.95}, "deepest_minimum_over_the_solid_metal_eV": {"r²SCAN+rVV10": -1.58}, "top_over_the_solid_metal_eV": {"r²SCAN+rVV10": 0.54}, "deepest_minimum_over_an_adatom_on_the_perfect_sheet_eV": {"r²SCAN+rVV10": -2.98, "HSE06+rVV10": -2.72, "rev-vdW-DF2": -2.51, "RPBE": -2.47}, "top_over_an_adatom_on_the_perfect_sheet_eV": {"r²SCAN+rVV10": -0.87, "HSE06+rVV10": -0.64, "rev-vdW-DF2": -0.47, "RPBE": -0.23}}, "agreement": {"barrier_from_above": "The 4 functionals span 0.20 eV (9% of r²SCAN+rVV10's value), and agree on the sign.", "binding_energy": "The 4 functionals span 1.50 eV (20% of r²SCAN+rVV10's value), and agree on the sign.", "top_over_the_free_atom": "The 4 functionals span 1.62 eV (29% of r²SCAN+rVV10's value), and agree on the sign."}, "rates": {"about": "log₁₀ of the passages a second of an atom at the upper landing, by Arrhenius's law with an assumed, and not calculated, attempt frequency of 10¹³ per second. It leaves out getting away on the far side, and the atom's leaving by easier ways.", "at_100_C": {"r²SCAN+rVV10": -15.5, "HSE06+rVV10": -15.1, "rev-vdW-DF2": -14.6, "RPBE": -17.3, "spread_in_decades": 2.7}, "at_400_C": {"r²SCAN+rVV10": -2.8, "HSE06+rVV10": -2.6, "rev-vdW-DF2": -2.3, "RPBE": -3.8, "spread_in_decades": 1.5}}, "landing_from_above": {"height_A": 1.48, "nearest_neighbours_A": {"Hf": [2.62, 2.62, 2.62]}, "guest_hirshfeld_moment_muB": 0.0, "guest_bader_charge_e": -1.0, "largest_move_of_a_sheet_atom_A": 0.4, "cell_moment_muB": {"r²SCAN+rVV10": 0.0, "HSE06+rVV10": 0.0, "rev-vdW-DF2": 0.0, "RPBE": 0.0}, "highest_filled_and_lowest_empty_level_from_the_upper_vacuum_eV": {"r²SCAN+rVV10": [-5.95, -4.84], "HSE06+rVV10": [-6.21, -4.72]}}, "landing_from_below": {"height_A": -0.92, "nearest_neighbours_A": {"Se": [2.56, 2.56, 2.56], "Hf": [2.58, 2.58, 2.58]}, "guest_hirshfeld_moment_muB": 0.0, "guest_bader_charge_e": -0.98, "largest_move_of_a_sheet_atom_A": 0.45, "cell_moment_muB": {"r²SCAN+rVV10": 0.0, "HSE06+rVV10": 0.0, "rev-vdW-DF2": 0.0, "RPBE": 0.0}, "highest_filled_and_lowest_empty_level_from_the_upper_vacuum_eV": {"r²SCAN+rVV10": [-5.4, -4.83], "HSE06+rVV10": [-5.49, -4.7]}}, "top_of_the_path": {"height_A": 0.1, "nearest_neighbours_A": {"Hf": [2.5, 2.5, 2.5]}, "guest_hirshfeld_moment_muB": 0.0, "guest_bader_charge_e": -1.06, "largest_move_of_a_sheet_atom_A": 0.2, "cell_moment_muB": {"r²SCAN+rVV10": 0.0, "HSE06+rVV10": 0.0, "rev-vdW-DF2": 0.0, "RPBE": 0.0}, "highest_filled_and_lowest_empty_level_from_the_upper_vacuum_eV": {"r²SCAN+rVV10": [-5.53, -5.07], "HSE06+rVV10": [-5.66, -4.96]}, "energy_of_bending_the_sheet_alone_eV": 1.0}, "path": {"about": "From above to below, in r²SCAN+rVV10, without the finer mesh. Energies count from the landing from above, and the images' include the smearing's entropy.", "steps": [{"minimum_eV": 0.0, "height_A": 1.48, "nearest_neighbours_A": {"Hf": [2.62, 2.62, 2.62]}}, {"hop": "climbed", "top_eV": 2.28, "images_height_A": [1.48, 0.93, 0.1, -0.57, -0.92], "images_eV": [0.0, 0.91, 2.28, 1.77, 1.64], "images_cell_moment_muB": [0, 0, 0, 0, 0]}, {"minimum_eV": 1.64, "height_A": -0.92, "nearest_neighbours_A": {"Se": [2.56, 2.56, 2.56], "Hf": [2.58, 2.58, 2.58]}}], "crosses_this_far_from_the_axis_A": 0.0}, "structures": {"about": "Cartesian positions in Å, from r²SCAN+rVV10, of the guest and of 24 of the sheet's atoms about its way.", "cell": [[15.019, 0.0, 0.0], [-7.51, 13.007, 0.0], [0.0, 0.0, 17.0]], "empty": ["Hf -2.17 1.26 -0.26", "Se -1.81 -1.05 -1.49", "Se -1.87 3.17 1.50", "Se -3.93 2.27 -1.70", "Hf 0.00 -2.51 -0.26", "Se 1.81 -3.20 1.50", "Se 0.00 -4.53 -1.70", "Hf 2.18 1.26 -0.26", "Se 3.68 0.04 1.50", "Se 1.81 -1.05 -1.49", "Hf 0.00 4.35 0.00", "Se 1.87 3.17 1.50", "Se 0.00 2.10 -1.49", "Se -1.89 5.42 -1.53", "Hf 3.77 -2.18 0.00", "Se 3.75 -4.35 -1.53", "Se 5.64 -1.08 -1.53", "Se 3.93 2.27 -1.70", "Se 1.89 5.42 -1.53", "Se -3.68 0.04 1.50", "Se -5.64 -1.08 -1.53", "Hf -3.77 -2.18 0.00", "Se -1.81 -3.20 1.50", "Se -3.75 -4.35 -1.53"], "landing_from_above": ["Pt 0.00 0.00 1.39", "Hf -1.85 1.06 -0.13", "Se -1.92 -1.11 -1.67", "Se -1.84 3.19 1.53", "Se -3.80 2.19 -1.56", "Hf 0.00 -2.13 -0.13", "Se 1.84 -3.18 1.53", "Se 0.00 -4.38 -1.56", "Hf 1.85 1.06 -0.13", "Se 3.68 0.00 1.53", "Se 1.92 -1.11 -1.67", "Hf 0.00 4.32 -0.03", "Se 1.84 3.19 1.53", "Se 0.00 2.22 -1.67", "Se -1.90 5.42 -1.54", "Hf 3.75 -2.17 -0.03", "Se 3.75 -4.36 -1.54", "Se 5.65 -1.06 -1.54", "Se 3.80 2.19 -1.56", "Se 1.90 5.42 -1.54", "Se -3.68 0.00 1.53", "Se -5.65 -1.06 -1.54", "Hf -3.75 -2.17 -0.03", "Se -1.84 -3.18 1.53", "Se -3.75 -4.36 -1.54"], "landing_from_below": ["Pt 0.00 0.00 -1.05", "Hf -2.10 1.21 -0.19", "Se -2.12 -1.23 -1.77", "Se -1.86 3.18 1.52", "Se -3.89 2.25 -1.68", "Hf 0.00 -2.42 -0.19", "Se 1.82 -3.20 1.52", "Se 0.00 -4.50 -1.67", "Hf 2.10 1.21 -0.19", "Se 3.68 0.02 1.52", "Se 2.13 -1.23 -1.77", "Hf 0.00 4.33 -0.05", "Se 1.86 3.18 1.52", "Se 0.00 2.45 -1.77", "Se -1.92 5.48 -1.50", "Hf 3.75 -2.17 -0.04", "Se 3.78 -4.40 -1.50", "Se 5.70 -1.08 -1.50", "Se 3.89 2.25 -1.67", "Se 1.92 5.48 -1.50", "Se -3.68 0.02 1.52", "Se -5.70 -1.08 -1.50", "Hf -3.75 -2.17 -0.05", "Se -1.82 -3.20 1.52", "Se -3.78 -4.40 -1.50"], "top_of_the_path": ["Pt 0.00 0.00 0.05", "Hf -2.16 1.25 -0.12", "Se -1.97 -1.14 -1.60", "Se -1.91 3.24 1.55", "Se -3.94 2.27 -1.66", "Hf 0.00 -2.50 -0.11", "Se 1.86 -3.27 1.55", "Se 0.00 -4.54 -1.66", "Hf 2.16 1.25 -0.11", "Se 3.76 0.03 1.55", "Se 1.97 -1.14 -1.59", "Hf 0.00 4.31 -0.03", "Se 1.91 3.24 1.55", "Se 0.00 2.27 -1.60", "Se -1.90 5.45 -1.53", "Hf 3.74 -2.16 -0.03", "Se 3.77 -4.37 -1.53", "Se 5.67 -1.08 -1.53", "Se 3.93 2.27 -1.66", "Se 1.90 5.45 -1.53", "Se -3.76 0.03 1.55", "Se -5.67 -1.08 -1.53", "Hf -3.73 -2.16 -0.03", "Se -1.86 -3.27 1.55", "Se -3.77 -4.37 -1.53"]}, "run_times": ["relaxation with r²SCAN+rVV10 in our DFT code (3 atoms): 8 s on 8 vCPUs (AMD EPYC).", "starting structures, relaxed by the learned potential PET-MAD-S 1.6 (47 atoms): 27 s on 4 vCPUs (AMD EPYC).", "r²SCAN+rVV10 relaxations in our DFT code, with searches for lower electronic states, 20 runs (47 to 48 atoms): 92 to 496 s each on 16 vCPUs (AMD EPYC, Intel Xeon).", "a search for resting places and paths, by the learned potential PET-MAD-S 1.6 (48 atoms): 318 s on 8 vCPUs (Intel Xeon).", "r²SCAN+rVV10 climbing elastic band in our DFT code, with a search for lower electronic states at its top (48 atoms): 455 s on 16 vCPUs (AMD EPYC).", "single points in our DFT code, with searches for lower electronic states, by r²SCAN+rVV10, rev-vdW-DF2, RPBE, 5 runs (1 to 48 atoms): 229 to 1,267 s each on 16 vCPUs (AMD EPYC).", "HSE06+rVV10 single point in our DFT code, started from r²SCAN+rVV10's, with searches for lower electronic states, 5 runs (1 to 48 atoms): 35 to 51 s each on one H200.", "single points in our DFT code, with searches for lower electronic states, by r²SCAN+rVV10 (47 atoms): 417 s on 16 vCPUs (AMD EPYC).", "r²SCAN+rVV10 relaxation of the solid metal in our DFT code (1 atoms): 10 s on 8 vCPUs (AMD EPYC)."]}